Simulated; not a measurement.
{"formula": "AgAlSe2", "space_group": "I-42d", "property": "relaxed structure and ground state", "method": {"name": "r²SCAN", "program": "VASP 6.6.1", "in_general": "The crystal is relaxed with density functional theory in VASP, a plane-wave PAW code, using r²SCAN, a meta-GGA functional, with spin. DFT starts from a learned potential's guess (PET-MAD or PET-OMat) where that lies near the starting structure, and from the starting structure too where the guess goes far. A few collinear magnetic orders are tried wherever a moment survives, and the relaxation keeps the starting symmetry unless such an order lowers it. All this is at 0 K, for perfectly ordered crystals, without zero-point energy, spin–orbit coupling, a Hubbard U or long-range dispersion forces. VASP gives the energies, forces and stresses, and our own optimiser moves the atoms and the cell, with the stress corrected for the finite cutoff."}, "values": {"volume_Å3_per_atom": 24.57, "density_g_per_cm3": 4.95, "formation_energy_eV_per_atom": -0.742, "cohesive_energy_eV_per_atom": 3.62, "band_gap_eV": 1.79, "least_direct_gap_eV": 1.79, "magnetic_order": "none"}, "structure": {"cell": {"a": 6.003, "c": 10.91}, "sites": [["Ag", "4a", 0, 0, 0], ["Al", "4b", 0, 0, 0.5], ["Se", "8d", 0.2879, 0.25, 0.125]], "relaxed_in": "r²SCAN", "starting_structure": "a measured one from the Crystallography Open Database", "before_relaxation": {"space_group": "I-42d", "cell": {"a": 5.956, "c": 10.75}, "sites": [["Ag", "4a", 0, 0, 0], ["Al", "4b", 0, 0, 0.5], ["Se", "8d", 0.27, 0.25, 0.125]]}}, "measured": ["Measured at an unlisted temperature: a = 5.956 Å and c = 10.750 Å (Hahn et al., Zeitschrift für anorganische und allgemeine Chemie, 1953; COD 1509160). The relaxed volume is 3.1% larger. In the measured cell, the relaxed fractional coordinates put every atom within 0.11 Å of its measured place."], "notes_on_the_results": {"notes": ["Relaxed AgAlSe₂: space group I-42d, 8 atoms in the primitive cell, 24.57 Å³ per atom, 4.95 g/cm³", "Neighbours: Ag has 4 Se at 2.66 Å [AgSe₄ tetrahedron, angles 105 to 118°]. Al has 4 Se at 2.39 Å [AlSe₄ tetrahedron]. Se has 2 Al at 2.39 Å (116° apart) and 2 Ag at 2.66 Å.", "Formation energy: −0.742 eV per atom, from fcc Ag (space group Fm-3m), fcc Al (space group Fm-3m) and trigonal Se (space group P3_121).", "Magnetism: no moments survive from a start with parallel spins.", "Band gap (r²SCAN): 1.79 eV, direct, at Γ."]}, "run_times": {"this_calculation": ["VASP, r²SCAN single point, 2 runs (8 atoms): 98 s (5×5×5 k-mesh) and 99 s (3×3×3 k-mesh, spin-polarised, light settings) on 4 vCPUs (Intel Xeon).", "The learned potential PET-OMat, finite-difference Hessian to precondition DFT's relaxation (8 atoms): 17 s on 4 vCPUs (Intel Xeon).", "VASP, r²SCAN relaxation (8 atoms, 3×3×3 k-mesh, 3 steps): 3.3 min on 4 vCPUs (Intel Xeon).", "VASP, r²SCAN single point with band energies (8 atoms, 75 k-points, bands at 52 k-points): 3.8 min on 4 vCPUs (Intel Xeon).", "Together these used 43 vCPU-minutes."]}}